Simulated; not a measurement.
{"formula": "Ta3V7Si6", "space_group": "P-62m", "property": "plasma frequency and Fermi velocity", "method": {"name": "r²SCAN", "program": "The DFT code and BoltzTraP2 26.3.1", "known_error": "In our tests on 28 metals, its plasma frequencies missed the measured ones by 13% in the median and were mostly too high, most of all in the magnets Fe and FeSn, at 1.7 and 2.6 times the measured."}, "notes": ["BoltzTraP2 interpolated the bands from 96 irreducible k-points. The sums over the Fermi surface are at 300 K, without spin–orbit coupling. The plasma frequency is Drude's, unscreened. All electrons are taken to have one mean free path λ, which isn't calculated. Correlations that make electrons heavier are left out.", "These are the figures of the magnetic order that is given, and can change much with that order.", "The remaining notes are on the crystal's structure and ground state.", "r²SCAN can give a metal moments that are too large, or that the real one lacks, and can choose the wrong order."], "structure": {"cell": {"a": 7.262, "c": 4.871}, "sites": [["Ta", "3f", 0.2343, 0, 0], ["V", "3g", 0.7454, 0, 0.5], ["V", "4h", "1/3", "2/3", 0.2515], ["Si", "3f", 0.5929, 0, 0], ["Si", "3g", 0.3946, 0, 0.5]], "relaxed_in": "r²SCAN", "starting_structure": "a calculated one from the Materials Project"}, "values": {"plasma_frequency_eV": 1.84, "rms_fermi_velocity_1e5_m_per_s": 1.8, "resistivity_times_mean_free_path_1e-16_ohm_m2": 28.8, "lowest_plasma_frequency_eV": 1.6, "highest_plasma_frequency_eV": 2.24, "resistivity_times_mean_free_path_along_best_axis_1e-16_ohm_m2": 19.5, "resistivity_times_mean_free_path_along_worst_axis_1e-16_ohm_m2": 37.6, "spin_polarisation_of_current_percent": -21}, "ground_state": {"method": "r²SCAN", "program": "dft", "energy_above_hull_meV_per_atom": 21, "magnetic_order": "ferromagnetic"}, "notes_on_the_results": {"notes": ["The plasma frequency is 1.60 eV in the ab plane and 2.24 along c, with a root mean square of 1.84.", "The resistivity times λ is 37.6 × 10⁻¹⁶ Ω m² in the ab plane and 19.5 along c, with a harmonic mean of 28.8.", "The mean plasma frequency is 1.15 eV for the majority spin and 1.43 eV for the minority spin, which add in squares. In these sums the two spins have 0.31 and 0.24 states per eV and atom, with root-mean-square velocities of 1.51 and 2.12 × 10⁵ m/s. With one relaxation time, the current's spin polarisation is 21%, in favour of the minority spin."]}, "run_times": {"this_property": ["r²SCAN single point with band energies, 3 runs (16 atoms, 576 k-points, spin-polarised): from 34 s (bands at 48 k-points) to 99 s (bands at 320 k-points) on 16 vCPUs (AMD EPYC), summing to 2.9 min.", "BoltzTraP2, band interpolation and Boltzmann transport, 2 runs (16 atoms): 5 s (22 bands, 48 irreducible k-points) and 6 s (23 bands, 96 irreducible k-points) on 4 vCPUs (AMD EPYC).", "Together these used 47 vCPU-minutes."]}}